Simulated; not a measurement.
{"formula": "BaZnFeF7", "space_group": "P2_1/c", "property": "a calculation that gave no result", "of": {"calculation": "magnetocrystalline anisotropy", "settings": {"functional": "r2SCAN", "self-consistent": false}}, "method": {"name": "magnetocrystalline anisotropy, for the crystal as relaxed in r²SCAN+U (U = 2.5 eV on Fe)", "program": "dft"}, "notes": ["The remaining notes are on the crystal's structure and ground state.", "In our tests on five chlorides and bromides, the gap in r²SCAN with a U was up to 1.5 eV too narrow. We have tested no fluoride, whose gap may be several eV too narrow.", "r²SCAN+U can choose the wrong magnetic order, or give one to a crystal that really has none."], "caution": "The crystal's structure or ground state is in some doubt; see the notes after the results.", "structure": {"cell": {"a": 5.573, "b": 9.926, "c": 9.554, "beta": 92.85}, "sites": [["Ba", "4e", 0.2394, 0.1813, 0.0015], ["Zn", "4e", 0.2006, 0.6027, 0.8102], ["Fe", "4e", 0.3028, 0.609, 0.1877], ["F", "4e", 0.0239, 0.7095, 0.247], ["F", "4e", 0.1104, 0.5412, 0.6255], ["F", "4e", 0.1338, 0.0509, 0.6278], ["F", "4e", 0.2433, 0.6917, 0.001], ["F", "4e", 0.3864, 0.0572, 0.3783], ["F", "4e", 0.3904, 0.5404, 0.367], ["F", "4e", 0.4779, 0.7222, 0.7474]], "relaxed_in": "r²SCAN+U (U = 2.5 eV on Fe)", "starting_structure": "a measured one from the Crystallography Open Database"}, "ground_state": {"method": "r²SCAN+U", "program": "dft", "energy_above_hull_meV_per_atom": 0, "magnetic_order": "antiferromagnetic", "kind_of_order_is_decided_in_this_method": false}, "notes_on_the_results": {"notes": ["The anisotropy is not settled, since the spins' response to spin–orbit coupling comes out unstable. An unstable response may be the method's fault, or the calculated collinear order may be no minimum.", "The remaining notes are on the crystal's structure and ground state.", "The magnetic order is undecided, since the lowest states are too close to rank with confidence."]}, "run_times": {"this_calculation": ["r²SCAN single point with force-theorem magnetic anisotropy, stopped by an error, 3 runs (40 atoms, 20 k-points, spin-polarised): 2.2 to 3.9 min each on 16 vCPUs (AMD EPYC), summing to 9.0 min."]}}